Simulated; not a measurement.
{"formula": "CsPuBr2Cl6", "space_group": "P-1", "property": "band gap", "method": {"name": "HSE06, without phonons or spin–orbit coupling", "program": "dft", "known_error": "We have no test on such magnets, and in our tests on four magnetic dioxides of actinides HSE06 missed the measured gap by 0.3 eV on average."}, "notes": ["The least direct gap is taken within one spin.", "Spin–orbit coupling, which is left out, splits a partly filled f shell, and may change this gap markedly.", "Coordinates of k are in the reciprocal axes of the conventional cell.", "The remaining notes are on the crystal's structure and ground state.", "A partly filled 5f shell has several states in r²SCAN, and a calculation can end in one that is up to 0.1 eV per atom above the lowest, with another gap and another ranking of the magnetic orders.", "r²SCAN puts the filled 5f levels of plutonium too high and the empty ones too low, so the real gap may be much wider than r²SCAN's, as it was by 1.5 to 2 eV in our tests of three dioxides.", "r²SCAN+rVV10 can choose the wrong magnetic order, or give one to a crystal that really has none."], "caution": "The crystal's structure or ground state is in some doubt; see the notes after the results.", "structure": {"cell": {"a": 6.084, "b": 7.268, "c": 8.201, "alpha": 77.99, "beta": 77.19, "gamma": 62.3}, "sites": [["Cs", "1a", 0, 0, 0], ["Pu", "1f", 0.5, 0, 0.5], ["Br", "2i", 0.144, 0.4457, 0.0943], ["Cl", "2i", 0.0389, 0.2138, 0.5477], ["Cl", "2i", 0.4871, 0.8747, 0.2395], ["Cl", "2i", 0.4549, 0.6883, 0.6851]], "relaxed_in": "r²SCAN+rVV10", "starting_structure": "a calculated one from the Alexandria database"}, "values": {"band_gap_eV": 1.56, "gap_type": "indirect", "valence_top_at": "zone-boundary point k = (0.5, 0.5, 0.5)", "conduction_bottom_at": "zone-boundary point k = (0.5, 0, 0)", "least_direct_gap_eV": 1.66, "least_direct_gap_at": "zone-boundary point k = (0.5, 0.5, 0.5)", "band_gap_with_spin_orbit_eV": null}, "ground_state": {"method": "r²SCAN+rVV10", "program": "dft", "energy_above_hull_meV_per_atom": 52, "band_gap_eV": 0.64, "band_gap_with_spin_orbit_eV": 0.66, "magnetic_order": "ferromagnetic", "kind_of_order_is_decided_in_this_method": false}, "notes_on_the_results": {"notes": ["Both edges belong to the majority spin.", "HSE06 with spin–orbit coupling isn't set up here for magnets. The change that the coupling makes in r²SCAN+rVV10 would leave a gap of 1.57 eV, but what it does to this partly filled shell there needn't hold in HSE06.", "The remaining notes are on the crystal's structure and ground state.", "The crystal's relaxation moved far from the starting structure.", "The ground state's moments on plutonium are the spins alone, without the orbital moments that spin–orbit coupling brings. The real moments on plutonium, and their order, may be quite different, or they may vanish.", "The magnetic order is undecided, since the lowest states are too close to rank with confidence."]}, "run_times": {"this_property": ["HSE06 single point with band energies, 2 runs (10 atoms, 24 k-points, bands at 5 k-points, spin-polarised): 7.1 to 14 min each on 16 vCPUs (Intel Xeon).", "PBEsol+U single point, 2 runs (10 atoms, 12 k-points, spin-polarised): 20 s to 2.3 min each on 4 vCPUs (Intel Xeon).", "PBEsol+U search for the lowest filling of the orbitals (10 atoms, 12 k-points, spin-polarised, light settings): 2.3 min on 4 vCPUs (Intel Xeon).", "Together these used 6.0 vCPU-hours."]}}